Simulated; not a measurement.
{"formula": "CaAl2Ge2", "space_group": "P-3m1", "property": "surface energy and work function", "of": {"face": "(1 0 -1 0)", "terminations": ["AlGe, with AlGe at 1.20 Å beneath it as cut", "Ca, with AlGe at 1.20 Å beneath it as cut"]}, "method": {"name": "r²SCAN on a slab", "program": "dft", "known_error": "In our r²SCAN tests, work functions were 0.2 eV too low on average and up to 0.7 (37 faces of 16 crystals), and five elements' mean surface energies within 21% of measurement; compounds' are untested."}, "notes": ["The surface stress is rough: in our test on one face of a metal, it went from 0.8 to 1.9 N/m with the mesh and the thickness.", "The cut breaks 10.1 Ca–Ge (3.05 Å) and 6.7 Al–Ge (2.53 Å) bonds per nm², besides 10.1 Ca–Al (3.59 Å) and 3.4 Al–Al (3.02 Å) contacts, for the two new faces together.", "The slab's two sides differ, so its energy and stress are their means, and any pair of numbers is in the order of the terminations.", "The slab is bare and stoichiometric. A learned potential (PET-OMat) chose its cut and starting positions, from which r²SCAN relaxed it, with its middle held. A reconstruction may have been missed, and no other thickness was tried."], "caution": "The crystal's structure or ground state is in some doubt; see the notes after the results.", "structure": {"cell": {"a": 4.17, "c": 7.148}, "sites": [["Ca", "1a", 0, 0, 0], ["Al", "2d", "1/3", "2/3", 0.3722], ["Ge", "2d", "1/3", "2/3", 0.7386]], "relaxed_in": "r²SCAN", "starting_structure": "a measured one from the Crystallography Open Database", "slab": {"atoms": 20, "thickness_A": 14.4, "surface_cell": {"a": 4.17, "b": 7.15, "gamma": 90.0}}}, "values": {"mean_surface_energy_J_per_m2": 1.13, "work_function_eV": [5.15, 2.75], "mean_tensile_surface_stress_averaged_over_directions_N_per_m": 0.7, "outer_atoms_move_out_from_slab_middle_A": [{"Al": -0.28, "Ge": 0.16}, {"Ca": -0.23}]}, "ground_state": {"method": "r²SCAN", "program": "dft", "energy_above_hull_meV_per_atom": 0, "magnetic_order": "none"}, "notes_on_the_results": {"notes": ["Another cut of this face gives 0.98 J/m².", "The remaining notes are on the crystal's structure and ground state.", "The ground state's bands, in r²SCAN, touch or overlap only slightly, and that functional can close a real gap."]}, "run_times": {"this_property": ["The learned potential PET-OMat, first guess at the structure, which DFT may not use (5 atoms): 13 s on 4 vCPUs (AMD EPYC).", "The learned potential PET-OMat, screening and relaxations of candidate slabs, 3 runs (at most 112 atoms): from 28 s (1 face) to 2.5 min (12 faces) on 16 vCPUs (AMD EPYC), summing to 3.6 min.", "r²SCAN relaxation in a fixed cell, 5 runs (cell with vacuum): from 7 s (10 atoms, 81 k-points, 4 steps) to 43 s (40 atoms, 30 k-points, 5 steps) on 16 vCPUs (AMD EPYC), summing to 2.2 min.", "r²SCAN single point, 5 runs: from 13 s (10 atoms, 169 k-points, cell with vacuum) to 2.8 min (25 atoms, 91 k-points, cell with vacuum) on 4 vCPUs, summing to 4.9 min.", "r²SCAN single point, 5 runs: from 21 s (10 atoms, 1,040 k-points) to 46 s (20 atoms, 104 k-points, cell with vacuum) on 16 vCPUs (AMD EPYC), summing to 2.8 min.", "r²SCAN single point with band energies (10 atoms, 169 k-points, bands at 16 k-points, cell with vacuum): 21 s on 4 vCPUs (AMD EPYC).", "r²SCAN single point with band energies, 2 runs (cell with vacuum): 29 s (20 atoms, 104 k-points, bands at 26 k-points) and 81 s (40 atoms, 56 k-points, bands at 16 k-points) on 16 vCPUs (AMD EPYC).", "Together these used 3.1 vCPU-hours.", "These runs were for 5 cuts of its faces together."]}}